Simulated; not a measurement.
{"formula": "LaIrAuGe2", "space_group": "P4/nmm", "property": "electric field gradients and quadrupole couplings", "method": {"name": "r²SCAN", "program": "dft", "known_error": "These runs use's own PAW data, which differ from the ground state's."}, "notes": ["The gradients are for atoms at rest. Vzz is the tensor's principal value of largest size. A coupling is the size of eQVzz/h, for the isotope's tabulated quadrupole moment Q (Stone, IAEA, INDC(NDS)-0833, 2021). A site's number counts its element's sites in the structure's order.", "Spin–orbit coupling is left out, which can move the gradients at and beside Ir and Au. In our tests it moved some heavy elements' by next to nothing, and Bi's in Bi₂Se₃ by over half."], "caution": "Some of these results are doubtful; see the notes after them.", "values": {"sites": {"La": {"Vzz_1e21_V_per_m2": 4.47, "asymmetry": 0.0, "isotope": "139La", "quadrupole_coupling_size_MHz": 22.3, "highest_NQR_line_MHz": 4.78}, "Ir": {"Vzz_1e21_V_per_m2": 1.57, "asymmetry": 0.0, "isotope": "191Ir", "quadrupole_coupling_size_MHz": 30.9, "highest_NQR_line_MHz": 15.4}, "Au": {"Vzz_1e21_V_per_m2": -5.54, "asymmetry": 0.0, "Vzz_axis": "along c", "isotope": "197Au", "quadrupole_coupling_size_MHz": 73.2, "highest_NQR_line_MHz": 36.6}, "Ge1": {"Vzz_1e21_V_per_m2": -3.35, "asymmetry": 0.0, "isotope": "73Ge", "quadrupole_coupling_size_MHz": 15.9, "highest_NQR_line_MHz": 2.64}, "Ge2": {"Vzz_1e21_V_per_m2": -2.17, "asymmetry": 0.0, "isotope": "73Ge", "quadrupole_coupling_size_MHz": 10.3, "highest_NQR_line_MHz": 1.72}}}, "structure": {"origin_choice": 2, "cell": {"a": 4.433, "c": 10.118}, "sites": [["La", "2c", 0.25, 0.25, 0.258], ["Ir", "2c", 0.25, 0.25, 0.6149], ["Au", "2a", 0.75, 0.25, 0], ["Ge", "2b", 0.75, 0.25, 0.5], ["Ge", "2c", 0.25, 0.25, 0.8525]], "relaxed_in": "r²SCAN", "starting_structure": "a calculated one from the Open Quantum Materials Database"}, "ground_state": {"method": "r²SCAN", "program": "dft", "energy_above_hull_meV_per_atom": 0, "magnetic_order": "none"}, "notes_on_the_results": {"notes": ["By Löwdin's projections in the DFT code, Au's d orbitals hold 9.61 electrons, and dxy + dx²−y² − (dxz + dyz)/2 − dz² is +0.03, with z along the axis of Vzz. These counts move charge from anions to cations, so they compare only between sites with like neighbours, and to about 0.03 electron. A positive imbalance makes Vzz more positive, but uneven p orbitals, which aren't counted, often outweigh it.", "The gradient at Au is less sure than the known error says. Those of linear gold(I) were 11 to 38% too small, and those of square-planar gold(III) up to 1.9 mm/s off, most of all where the measured one is near zero.", "The gradient at Ir is less sure than the known error says.", "At La, Ir, Ge1 and Ge2, a coarser mesh of k-points may change the gradient by up to a quarter, or by 0.04 × 10²¹ V/m² where it is small."]}, "run_times": {"this_property": ["r²SCAN single point with electric field gradients (10 atoms, 1,960 k-points): 75 s on 4 vCPUs (Intel Xeon).", "r²SCAN single point with electric field gradients on a coarser k-mesh as a check (10 atoms, 968 k-points): 38 s on 4 vCPUs (Intel Xeon).", "r²SCAN single point (10 atoms, 432 k-points): 30 s on 4 vCPUs (AMD EPYC).", "Together these used 9.5 vCPU-minutes."]}}